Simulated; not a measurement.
{"formula": "LiPdCrO4", "space_group": "Imma", "property": "magnetic ordering temperature, exchange couplings and magnons", "method": {"name": "r²SCAN+U (U = 1 eV on Cr) fit to collinear orders' energies, with a classical Monte Carlo", "program": "The DFT code and UppASD 6.0.2", "known_error": "On oxides and fluorides with a U it was mostly too low, and came within a quarter of the measured ordering temperature for 7 of 9 in our first test but only 1 of 11 in a second, where it gave 0.1 to 2 times the measured one, and it was far too high for a ferromagnetic iodide."}, "notes": ["The couplings are from the energies of collinear orders, with the relaxed crystal held. 15 runs were made, in cells of up to 28 atoms. The k-meshes have 32 to 64 points.", "The magnons are from linear spin-wave theory without anisotropy.", "The Curie–Weiss temperature is much rougher than an ordering temperature, and can have the wrong sign where couplings compete.", "A coupling's neighbours are the number of such pairs that an atom of its first site has, on average.", "With the same couplings, quantum spins S would have mean-field and Curie–Weiss temperatures (S + 1)/S times as large as these classical ones.", "With a U the couplings and magnons may still be too strong. Classical spins order too low, which can hide that in the temperature.", "The remaining notes are on the crystal's structure and ground state.", "In our tests on oxides, the gap in r²SCAN with a U missed measured ones by 0.5 eV on average, and was about as often too wide as too narrow.", "r²SCAN+U can choose the wrong magnetic order, or give one to a crystal that really has none."], "structure": {"cell": {"a": 5.843, "b": 6.01, "c": 8.393}, "sites": [["Li", "4e", 0, 0.25, 0.6373], ["Pd", "4a", 0, 0, 0], ["Cr", "4c", 0.25, 0.25, 0.25], ["O", "8h", 0, 0.0271, 0.2391], ["O", "8i", 0.229, 0.25, 0.0131]], "relaxed_in": "r²SCAN+U (U = 1 eV on Cr)", "starting_structure": "a calculated one from the Alexandria database"}, "values": {"neel_temperature_K": 68, "mean_field_temperature_K": 103, "curie_weiss_temperature_K": -93, "model_keeps_the_order": true, "magnon_bandwidth_meV": 19, "fastest_magnon_speed_km_per_s": 7.0, "slowest_magnon_speed_km_per_s": 4.9, "mean_spins_with_what_they_induce_μB": {"Cr": 3.0}, "chief_couplings": [{"pair": "Cr–Cr", "distance_Å": 2.92, "neighbours": 2, "spins": "opposed", "J_meV": -8.6}, {"pair": "Cr–Cr", "distance_Å": 5.16, "neighbours": 4, "spins": "parallel", "J_meV": 0.6}, {"pair": "Cr–Cr", "distance_Å": 5.84, "neighbours": 2, "spins": "parallel", "J_meV": -0.42}, {"pair": "Cr–Cr", "distance_Å": 5.93, "neighbours": 4, "spins": "opposed", "J_meV": -2.1}, {"pair": "Cr–Cr", "distance_Å": 5.93, "neighbours": 4, "spins": "opposed", "J_meV": 0.04}, {"pair": "Cr–Cr", "distance_Å": 6.68, "neighbours": 4, "spins": "opposed", "J_meV": 0.03}]}, "ground_state": {"method": "r²SCAN+U", "program": "dft", "energy_above_hull_meV_per_atom": 0, "magnetic_order": "antiferromagnetic"}, "notes_on_the_results": {"notes": ["They are fitted to E = −Σ J e·e over pairs of unit vectors, so a positive J favours parallel spins. There are 7 couplings, out to 6.7 Å, which take in those of longer bonds. Of the couplings, 1 is too small to tell from none, and taken as none. The fit misses the energies by 0.03 meV per spin, where those energies span 25 meV per spin.", "All of one atom's couplings add up to: Cr +26.7 meV. In such a sum each counts as positive where it favours this order. In the model, parallel spins lie 25 meV per spin above this order, with the structure held.", "In the model this order is stable against every small turn, so no spiral, canting or other order lies lower."]}, "run_times": {"this_property": ["r²SCAN+U single point, 5 runs (spin-polarised): from 15 s (14 atoms, 4×4×4 k-mesh) to 35 s (28 atoms, 36 k-points) on 4 vCPUs (Intel Xeon), summing to 2.2 min.", "r²SCAN+U single point, 10 runs (28 atoms, 32 k-points, spin-polarised): 9 to 18 s each on 16 vCPUs (Intel Xeon), summing to 2.2 min.", "UppASD, classical Heisenberg Monte Carlo temperature scan with the model's ground state and spin waves (4 spins and 40 couplings per cell, supercells of some thousands of spins): 22 s on 16 vCPUs (AMD EPYC).", "Together these used 51 vCPU-minutes."]}}